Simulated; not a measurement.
{"formula": "(NH4)2ZnF4", "space_group": "P2_1/c", "property": "spin–orbit splittings at the band edges", "method": {"name": "r²SCAN with spin–orbit coupling", "program": "dft", "known_error": "In our tests on 11 semiconductors with no atom heavier than tellurium, r²SCAN's split-off energies were typically 5% under the measured ones (in Carrier and Wei, arXiv:cond-mat/0403409), while its gaps are usually too narrow, and its spin splittings have had only one test against measurement (Sakano et al., arXiv:1205.3005)."}, "notes": ["The bands, and so the gap, were made self-consistent with spin–orbit coupling, with no atom moved.", "The crystal has an inversion, which with time reversal keeps every level twofold, so no band's spins are split.", "Coordinates of k are in the reciprocal axes of the conventional cell.", "The remaining notes are on the crystal's structure and ground state.", "The gap in r²SCAN+rVV10 is typically 20 to 30% too narrow, by our tests."], "structure": {"cell": {"a": 7.232, "b": 5.786, "c": 5.73, "beta": 108.91}, "sites": [["N", "4e", 0.3086, 0.0057, 0.6277], ["H", "4e", 0.2054, 0.5885, 0.1764], ["H", "4e", 0.2933, 0.5258, 0.9457], ["H", "4e", 0.2843, 0.1802, 0.6421], ["H", "4e", 0.4487, 0.531, 0.2388], ["Zn", "2a", 0, 0, 0], ["F", "4e", 0.0169, 0.7319, 0.2389], ["F", "4e", 0.294, 0.0204, 0.1342]], "relaxed_in": "r²SCAN+rVV10", "starting_structure": "a guess, made by putting other elements into another crystal's structure, and relaxing or resizing it with learned potentials"}, "values": {"r²SCAN_gap_without_the_coupling_eV": 4.98, "r²SCAN_gap_with_the_coupling_eV": 4.98, "valence_top_at": "zone-boundary point k = (0.5, 0, 0)", "conduction_bottom_at": "Γ", "valence_spin_splitting_meV": 0, "valence_spin_splitting_coefficient_α_eV_Å": 0, "conduction_spin_splitting_meV": 0, "conduction_spin_splitting_coefficient_α_eV_Å": 0}, "ground_state": {"method": "r²SCAN+rVV10", "program": "dft", "energy_above_hull_meV_per_atom": 0, "magnetic_order": "none"}, "notes_on_the_results": {"notes": ["Without the coupling, neither edge is a threefold level that lies clear of the other bands, so no split-off energy is given."]}, "run_times": {"this_property": ["r²SCAN single point (30 atoms, 48 k-points): 12 s on 4 vCPUs (Intel Xeon).", "r²SCAN single point (30 atoms, 160 k-points): 9 s on 16 vCPUs (Intel Xeon).", "r²SCAN single point with band energies, 2 runs (30 atoms, 48 k-points): 6 s (bands at 20 k-points) and 9 s (bands at 113 k-points) on 16 vCPUs (Intel Xeon).", "r²SCAN+SOC single point with band energies (30 atoms, 48 k-points, with a search for the band edges over many further k-points): 7 s on 16 vCPUs (AMD EPYC).", "Together these used 9.1 vCPU-minutes."]}}